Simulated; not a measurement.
{"formula": "Rb2Al2Sb2O7", "space_group": "P-3m1", "property": "Seebeck coefficient against doping and temperature", "of": {"carriers": "electrons"}, "method": {"name": "Boltzmann equation at a constant relaxation time, on HSE06's bands with spin–orbit coupling, as our own script fitted them to its levels and r²SCAN's", "program": "The DFT code and BoltzTraP2 26.3.1", "known_error": "In our only tests with gaps over 1 eV in r²SCAN, on three oxides and TiCoSb, whose gaps reach 2.2 eV, it fell short of all 14 measured coefficients, typically by a third. Our checks add no k-points between the lines that a note describes, so a value can occasionally be off by several times what they show, above all where many bands cross near an edge, as in a supercell."}, "notes": ["Each mass is that of one parabolic band with as many electrons and the same conductivity or Seebeck coefficient.", "The values without an axis are for grains of all orientations side by side.", "While one sign of carrier conducts, the coefficient depends on how the relaxation time changes with energy, and not on its length. The second set of values has scattering in proportion to the density of states, which in doped crystals missed measurements by more, nearly always falling short, and sometimes had the wrong sign.", "The highest power factor is sought among the dopings of 10¹⁷ to 10²¹ per cm³ that give the coefficient the carriers' own sign, and leave the Fermi level within 0.5 eV of the gap.", "Doping only moves the Fermi level in the static crystal's bands, which is crude at 10²¹ per cm³. Phonon drag and polarons are left out, and whether the crystal can be so doped or so heated isn't calculated.", "The remaining notes are on the crystal's structure and ground state.", "The gap in r²SCAN is typically 20 to 30% too narrow, by our tests."], "structure": {"cell": {"a": 5.686, "c": 8.399}, "sites": [["Rb", "2d", "1/3", "2/3", 0.4071], ["Al", "2c", 0, 0, 0.2037], ["Sb", "2d", "1/3", "2/3", 0.848], ["O", "1a", 0, 0, 0], ["O", "6i", 0.1679, 0.8321, 0.7202]], "relaxed_in": "r²SCAN", "starting_structure": "a calculated one from the Materials Project"}, "values": {"net_doping_per_cm3": [1e+18, 1e+19, 1e+20, 1e+21], "seebeck_coefficient_microvolt_per_K": {"300 K": [-516, -320, -142, -40], "600 K": [-610, -413, -222, -74], "900 K": [-664, -466, -272, -101]}, "seebeck_coefficient_with_scattering_by_density_of_states_microvolt_per_K": {"300 K": [-467, -272, -99, -24], "600 K": [-553, -356, -167, -38], "900 K": [-605, -407, -214, -52]}, "seebeck_coefficient_by_axis_microvolt_per_K": {"a": {"300 K": [-518, -322, -144, -44], "600 K": [-616, -418, -228, -78], "900 K": [-670, -472, -278, -104]}, "c": {"300 K": [-507, -311, -129, -1], "600 K": [-583, -385, -191, -30], "900 K": [-627, -429, -233, -69]}}, "conductivity_over_relaxation_time_1e18_per_ohm_m_s": {"300 K": [0.038, 0.38, 3.7, 29], "600 K": [0.035, 0.35, 3.4, 27], "900 K": [0.031, 0.31, 3.1, 25]}, "conductivity_over_relaxation_time_by_axis_1e18_per_ohm_m_s": {"a": {"300 K": [0.047, 0.47, 4.6, 39], "600 K": [0.044, 0.44, 4.4, 38], "900 K": [0.041, 0.41, 4.0, 34]}, "c": {"300 K": [0.021, 0.21, 1.9, 7.7], "600 K": [0.017, 0.17, 1.5, 7.2], "900 K": [0.013, 0.13, 1.2, 6.6]}}, "fermi_level_above_the_conduction_band_bottom_eV": {"300 K": [-0.09, -0.03, 0.05, 0.25], "600 K": [-0.24, -0.12, 0.02, 0.24], "900 K": [-0.41, -0.23, -0.04, 0.22]}, "conductivity_mass_in_electron_masses": {"300 K": [0.73, 0.74, 0.76, 0.98], "600 K": [0.8, 0.8, 0.82, 1.0], "900 K": [0.9, 0.9, 0.92, 1.1]}, "seebeck_mass_in_electron_masses": {"300 K": [1.2, 1.2, 1.2, 1.3], "600 K": [1.2, 1.2, 1.3, 1.3], "900 K": [1.3, 1.3, 1.3, 1.2]}, "highest_power_factor_over_relaxation_time_1e10_W_per_m_K2_s": {"300 K": 7.5, "600 K": 20, "900 K": 31}, "doping_at_that_power_factor_per_cm3": {"300 K": 1e+20, "600 K": 3e+20, "900 K": 4e+20}, "seebeck_coefficient_at_that_power_factor_microvolt_per_K": {"300 K": -134, "600 K": -142, "900 K": -161}, "gap_of_these_bands_eV": 4.64}, "ground_state": {"method": "r²SCAN", "program": "dft", "energy_above_hull_meV_per_atom": 0, "magnetic_order": "none"}, "notes_on_the_results": {"notes": ["The bands are r²SCAN's, corrected by a fit to HSE06's own levels at 58 k-points. Near the edges the fit misses a point that is left out of it by about 7 meV, on average.", "The bands have a gap of 4.64 eV, against a gap of 3.96 eV in r²SCAN with spin–orbit coupling.", "Within 0.3 eV of their bottom, the conduction bands have minima at K (2 valleys). Valleys with a barrier of under 15 meV between them count as one. Where two bands cross, the interpolation can make the crossing look like a valley.", "The sums count the calculated bands' states within 1.2 eV of the band edges, with BoltzTraP2's limit on the Fermi function's argument (fd._FD_XMAX) set to 60. For the second set, our script finds the mean squared velocity at each energy in bins of 0.005 meV, on up to eight randomly shifted k-meshes.", "BoltzTraP2 interpolated the bands from 283 k-points that symmetry leaves distinct, and misses further points near the edges by about 2 meV. The crystal's lattice planes lie up to 8.4 Å apart, so each k-point near a band edge was put on a line of 20 across the zone, at right angles to those planes. As a check, the sums were repeated with lines of half as many, and with a Fourier series that is smoother from one line to the next, each time with other random shifts. That changes the given tables of Seebeck coefficients and conductivities by 1% or less, with a coefficient's size taken as at least 86 μV/K and at most 500."]}, "run_times": {"this_property": ["r²SCAN+SOC single point with band energies, 4 runs (13 atoms, 48 k-points): from 7 s (bands at 6 k-points) to 23 s (bands at 76 k-points) on 16 vCPUs (AMD EPYC), summing to 52 s.", "Gaussian-process model of a hybrid's correction to the bands, 4 runs: 1 s each on 4 vCPUs (Intel Xeon), summing to 4 s.", "HSE06+SOC single point with band energies, 3 runs (13 atoms, 18 k-points, light settings): from 85 s to 96 s (both of those: bands at 16 k-points) on 16 vCPUs (AMD EPYC), summing to 4.5 min.", "r²SCAN+SOC single point with band energies, 2 runs (13 atoms, 48 k-points, bands at 108 k-points): 40 to 49 s each on 16 vCPUs (Intel Xeon).", "BoltzTraP2, band interpolation and Boltzmann transport, 3 runs (13 atoms, 9 bands): from 16 s (148 irreducible k-points) to 20 s (283 irreducible k-points) on 4 vCPUs (AMD EPYC), summing to 55 s.", "BoltzTraP2, band interpolation and search for valleys (13 atoms, 9 bands, 73 irreducible k-points): 2 s on 4 vCPUs (AMD EPYC).", "Together these used 1.9 vCPU-hours."]}}